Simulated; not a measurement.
{"formula": "K2MgZrMo4O16", "space_group": "C2/m", "property": "electric field gradients and quadrupole couplings", "method": {"name": "r²SCAN", "program": "dft", "known_error": "In our tests on 74 crystals, 83 quadrupole couplings of various elements lay typically 10% from the measured ones, and within 25% four times in five, though small ones can be far off."}, "notes": ["The gradients are for atoms at rest. Vzz is the tensor's principal value of largest size. A coupling is the size of eQVzz/h, for the isotope's tabulated quadrupole moment Q (Stone, IAEA, INDC(NDS)-0833, 2021). A site's number counts its element's sites in the structure's order.", "The remaining notes are on the crystal's structure and ground state.", "In a wide-gap oxide of Ti, V, Nb, Ta, Mo or W, the gap in r²SCAN is typically 0 to 15% below the measured edge of absorption, by our tests."], "caution": "Some of these results are doubtful; see the notes after them.", "structure": {"cell": {"a": 17.466, "b": 5.783, "c": 10.024, "beta": 125.11}, "sites": [["K", "4i", 0.2438, 0, 0.2563], ["Mg", "2a", 0, 0, 0], ["Zr", "2d", 0, 0.5, 0.5], ["Mo", "4i", 0.1299, 0, 0.8015], ["Mo", "4i", 0.3748, 0, 0.7129], ["O", "4i", 0.0891, 0, 0.9241], ["O", "4i", 0.2499, 0, 0.9254], ["O", "4i", 0.2538, 0, 0.5954], ["O", "4i", 0.4133, 0, 0.5774], ["O", "8j", 0.0857, 0.2489, 0.1669], ["O", "8j", 0.0893, 0.2538, 0.6732]], "relaxed_in": "r²SCAN", "starting_structure": "a calculated one from the Materials Project"}, "values": {"sites": {"K": {"Vzz_1e21_V_per_m2": -2.54, "asymmetry": 0.06, "isotope": "39K", "quadrupole_coupling_size_MHz": 3.7, "highest_NQR_line_MHz": 1.85}, "Mg": {"Vzz_1e21_V_per_m2": 0.64, "asymmetry": 0.04, "Vzz_axis": "at 82° to its shortest bond (to O)", "isotope": "25Mg", "quadrupole_coupling_size_MHz": 3.09, "highest_NQR_line_MHz": 0.928}, "Zr": {"Vzz_1e21_V_per_m2": -4.79, "asymmetry": 0.91, "isotope": "91Zr", "quadrupole_coupling_size_MHz": 20.4, "highest_NQR_line_MHz": 5.47}, "Mo1": {"Vzz_1e21_V_per_m2": -1.08, "asymmetry": 0.64, "isotope": "95Mo", "quadrupole_coupling_size_MHz": 0.576, "highest_NQR_line_MHz": 0.162}, "Mo2": {"Vzz_1e21_V_per_m2": 2.54, "asymmetry": 0.89, "isotope": "95Mo", "quadrupole_coupling_size_MHz": 1.35, "highest_NQR_line_MHz": 0.363}, "O1": {"Vzz_1e21_V_per_m2": -2.46, "asymmetry": 0.63, "isotope": "17O", "quadrupole_coupling_size_MHz": 1.52, "highest_NQR_line_MHz": 0.428}, "O2": {"Vzz_1e21_V_per_m2": -1.58, "asymmetry": 0.17, "isotope": "17O", "quadrupole_coupling_size_MHz": 0.98, "highest_NQR_line_MHz": 0.292}, "O3": {"Vzz_1e21_V_per_m2": -1.59, "asymmetry": 0.8, "isotope": "17O", "quadrupole_coupling_size_MHz": 0.986, "highest_NQR_line_MHz": 0.27}, "O4": {"Vzz_1e21_V_per_m2": 3.27, "asymmetry": 0.02, "isotope": "17O", "quadrupole_coupling_size_MHz": 2.03, "highest_NQR_line_MHz": 0.608}, "O5": {"Vzz_1e21_V_per_m2": 2.4, "asymmetry": 0.89, "isotope": "17O", "quadrupole_coupling_size_MHz": 1.49, "highest_NQR_line_MHz": 0.4}, "O6": {"Vzz_1e21_V_per_m2": 3.35, "asymmetry": 0.42, "isotope": "17O", "quadrupole_coupling_size_MHz": 2.07, "highest_NQR_line_MHz": 0.602}}}, "ground_state": {"method": "r²SCAN", "program": "dft", "energy_above_hull_meV_per_atom": 1, "magnetic_order": "none"}, "notes_on_the_results": {"notes": ["Where the asymmetry is near 1, Vzz's sign and axis say little."]}, "run_times": {"this_property": ["r²SCAN single point with electric field gradients (24 atoms, 108 k-points): 19 s on 16 vCPUs (Intel Xeon)."]}}